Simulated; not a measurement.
{"formula": "MgCdZn2Se4", "space_group": "I-42m", "property": "point defect", "of": {"defect": "Al on Mg's site"}, "method": {"name": "HSE06 supercell at one k-point, with the atoms held where r²SCAN+rVV10 left them after a search in PBEsol, and corrected for its size", "program": "VASP 6.6.1, with our DFT code for the band gap and the permittivities, and pydefect 0.10.1 for the correction"}, "notes": ["Charges from +1 to −1 were calculated, in a supercell of 48 atoms whose images lie 10.9 Å apart. There, at one mean-value k-point, away from Γ, VASP relaxed twelve defect structures with PBEsol, and then, with r²SCAN+rVV10, the best at each charge that the defect held. A relaxation stops, often at its first step in the second functional, once it is predicted to gain under 4 meV more in the first or 8 meV in the second, and that gain is counted. One that runs out of steps may have up to 50 meV left. The size correction (after Kumagai and Oba) uses a static permittivity of 8.7 to 8.8 by axis.", "Only the nearest neighbours are listed, so longer bonds may be left out.", "The remaining notes are on the crystal's structure and ground state.", "The gap in r²SCAN+rVV10 is typically 20 to 30% too narrow, by our tests."], "caution": "Some of these results are doubtful; see the notes after them.", "structure": {"cell": {"a": 5.795, "c": 11.774}, "sites": [["Mg", "2a", 0, 0, 0], ["Cd", "2b", 0, 0, 0.5], ["Zn", "4d", 0, 0.5, 0.25], ["Se", "8i", 0.2438, 0.2438, 0.1343]], "relaxed_in": "r²SCAN+rVV10", "starting_structure": "a calculated one from the Alexandria database"}, "values": {"host_band_gap_eV": 2.43, "stable_charges": [1, 0], "transition_levels": [{"charges": "+1/0", "above_valence_band_eV": 2.4, "below_conduction_band_eV": 0.03, "kind": "shallow donor"}]}, "ground_state": {"method": "r²SCAN+rVV10", "program": "our DFT code", "energy_above_hull_meV_per_atom": 22, "magnetic_order": "none"}, "notes_on_the_results": {"notes": ["VASP then ran HSE06 on two of the defect's structures and on the perfect cell, with the atoms held. Those are the states that were stable in r²SCAN or might become so, and the hybrid hasn't tested any other charge. The valence-band top is the perfect cell's highest level, moved by r²SCAN's step from its k-point to the true top, and the gap of 2.4 eV is HSE06's by our DFT code.", "As the Fermi level rises through the gap, the defect's charge goes from +1 to 0. (+1/0) is shallow: no deeper state of its electron was found, and a hydrogen-like model with a calculated band mass of 0.16 free-electron masses binds it by roughly 0.028 eV. No negative state was found to be stable in the gap.", "Counting from the valence-band top, the study from r²SCAN+rVV10's energies, in the same gap, has (+1/0) shallow, about 0.028 eV from the conduction-band bottom by a hydrogen-like model.", "At a charge of +1, it has 4 Se at 2.41 Å, where Mg had 4 Se at 2.55 Å.", "In HSE06 some of the charge is in a band at a charge of 0, so that state is left out.", "These further numbers aren't settled. A state at a charge of 0 isn't counted, since some of the charge is in a band. If it is counted, then by HSE06's own states, at +1 and 0, (+1/0) lies 0.81 eV inside the conduction band. The energy of so spread an electron depends on the cell. At its one k-point, the perfect crystal's lowest empty level lies 1.20 eV above the conduction-band bottom, and the electron gains up to 0.11 eV by exchange with itself.", "A shallow level's depth isn't the hybrid's own, since the model takes its mass and permittivity from the study in r²SCAN. HSE06 often makes so wide a gap too narrow, by a few tenths of an eV or, in the widest, by over 2 eV, so levels may lie further from one edge or both than is given, and one just inside the true gap may be missed."], "on_the_method": {"known_error": "Twenty donors' levels were 0.13 eV from measured ones on average, but the eight deeper than 0.1 eV were 0.3 off and the worst 1.2."}}, "run_times": {"this_property": ["Our DFT code, r²SCAN single point, 2 runs (8 atoms): 9 s (75 k-points) and 13 s (200 k-points) on 4 vCPUs (AMD EPYC).", "Our DFT code, r²SCAN single point with band energies, 2 runs (8 atoms, 75 k-points): 9 s (bands at 3 k-points) and 21 s (bands at 49 k-points) on 4 vCPUs (AMD EPYC).", "Our DFT code, HSE06 single point with band energies (8 atoms, 75 k-points, bands at 1 k-point): 51 s on 16 vCPUs (AMD EPYC).", "Our DFT code, r²SCAN single point with band energies (8 atoms, 5×5×5 k-mesh, bands at 4 k-points): 11 s on 4 vCPUs (AMD EPYC).", "Our DFT code, r²SCAN DFPT Γ-point phonons, permittivity and Born charges with their ground state (8 atoms, 75 k-points, 6×6×6 k-mesh for the density and further k-points of its own for the field's response): 40 s on 16 vCPUs (AMD EPYC).", "pydefect, finite-size charge corrections, 12 runs: 1 to 2 s each on 4 vCPUs (AMD EPYC), summing to 20 s.", "Its runs, timed or not, include those on the perfect crystal, and the semilocal search for the defect's structures."]}}